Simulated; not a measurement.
{"material": "Ag(001) on ZrO₂(210) (polar orthorhombic hafnia structure)", "family": "metal films on oxides and halides", "design": {"metal": "Ag(001)", "substrate": "o-ZrO2(210)"}, "interface": "Ag(001) on ZrO₂(210) (polar orthorhombic hafnia structure)", "metal_structure": "fcc", "model": "A clean film on a clean face, at 0 K. It is strained to a common cell with at least six of its atoms to a layer, and never to a smaller one or a multiple of that, even where the two lattices match, so it usually meets the face at many different sites. The work of adhesion is the work to part them, or twice the metal's surface energy if that is less. The contact angle follows from it by the Young–Dupré equation.", "method": "r²SCAN+rVV10 with PAW at 450 eV, in the DFT code. The learned potential PET-MAD searched for the face's reconstruction and the film's placing, and DFT relaxed the lowest that it found, with the ceramic's lower half held and the film's outer layers rigid. There is no dipole correction. Each material's crystal and surface energy, and an insulator's band edges, were calculated once beforehand, and aren't among this design's timed runs.", "check_against_measurements": {"summary": "The work of adhesion was compared with published wetting, mostly read at second hand (Harding 1970, Ogino 1973, Li 1992, Gladkikh 2015, and others). Nearly all is of liquid drops, whose works were divided by 0.78, the median ratio of the liquids' measured tensions to the calculated surface energies. On 46 pairs, changes were 0.73 J/m² off, against 0.84 for predicting none, but changes of substrate alone were no better than predicting none, and Fe, Co and Ni on silica came out about 1 J/m² too low. So the least change is supported only for a change of metal. A single contact angle, fitted to all pairs, does better, at 0.60. Pairs that reacted in the laboratory were left out, though some are allowed here, such as Ti on MgO. The angle was not scored, and the height and the barrier are unchecked. Three pairs that were found later, on Y₂O₃ and BaTiO₃, were missed by 0.4 to 0.6 J/m², and leave those figures nearly as they are. Only 16 of the listed crystals were compared, so the rest are unchecked, as are films of Sb, Bi and compounds.", "properties": {"work of adhesion": {"bar": "missed, with an error in a change of 0.73 J/m² where at most 0.45 was allowed, and 73% of signs right where 80% were needed", "least_change_taken_as_resolved": "0.8 J/m²"}}, "failed": {"a work of adhesion's change between two substrates": "an error in a change of 0.68 J/m², against a bar of 0.45 and 0.60 for predicting no change"}}, "work_of_adhesion_J_per_m2": 0.86, "work_to_part_J_per_m2": 0.86, "work_to_part_before_sides_relax_J_per_m2": 0.99, "work_to_part_by_PET_MAD_J_per_m2": 0.6, "given_back_as_sides_relax_J_per_m2": {"film": 0.04, "ceramic": 0.09}, "contact_angle_degrees": 110, "metal_surface_energy_J_per_m2": 1.29, "ceramic_surface_energy_mean_of_both_faces_J_per_m2": 1.75, "first_layer_above_highest_ceramic_atom_angstrom": 2.0, "first_layer_to_nearest_ceramic_atom": {"Ag–O": {"least_angstrom": 2.22, "mean_angstrom": 2.85, "film_atoms": 14, "film_atoms_near_the_least": 5, "near_means_within_angstrom": 0.35}, "Ag–Zr": {"least_angstrom": 2.92, "mean_angstrom": 3.38, "film_atoms": 14, "film_atoms_near_the_least": 6, "near_means_within_angstrom": 0.35}}, "in_the_top_angstrom_of_a_cell_of_the_bare_face": "4 O and 2 Zr", "area_angstrom2": 116.1, "film_principal_strains": [0.057, -0.0557], "angle_as_laid_between_film_shortest_in_plane_bond_and_face_shortest_repeat_degrees": 36.8, "k_mesh": [3, 2, 1], "electron_barrier_with_HSE06_edges_eV": 2.0, "ceramic_HSE06_gap_on_its_mesh_eV": 5.52, "barrier_range_over_the_middle_atoms_eV": 0.68, "barrier_definition": "The bulk's HSE06 conduction edge, lined up on the electrostatic potential at the slab's middle atoms, less the slab's r²SCAN+rVV10 Fermi level. The range is the span of those atoms' line-ups. That span is between single sites of a thin, relaxed slab, and isn't the mean's error. In 173 test designs the innermost atoms alone moved the mean by at most about 0.25 eV.", "bulk_HSE06_and_r2SCAN_edges_seconds_on_16_CPUs": 137, "crystals": ["ZrO₂ is indexed in Pca21, with a = 5.271 Å, b = 5.061 Å, c = 5.084 Å, as DFT relaxed it. It started from the Materials Project's entry mp-556605, which PET-MAD relaxed first."], "structure_relaxed_by_PET_MAD": {"cell_angstrom": [[0.0, -10.169, 0.0], [11.413, -5.084, 0.0], [0.0, 0.0, 28.092]], "elements": ["O", "O", "Zr", "Zr", "Zr", "Zr", "O", "O", "O", "O", "O", "O", "O", "O", "O", "O", "O", "O", "Zr", "Zr", "Zr", "Zr", "O", "O", "O", "O", "Zr", "Zr", "Zr", "Zr", "O", "O", "O", "O", "O", "O", "O", "O", "O", "O", "O", "O", "Zr", "Zr", "Zr", "Zr", "O", "O", "O", "O", "Zr", "Zr", "Zr", "Zr", "O", "O", "O", "O", "O", "O", "O", "O", "O", "O", "O", "O", "Zr", "Zr", "Zr", "Zr", "O", "O", "O", "O", "Zr", "Zr", "Zr", "Zr", "O", "O", "O", "O", "O", "O", "O", "O", "O", "O", "O", "O", "Zr", "Zr", "Zr", "Zr", "O", "O", "Ag", "Ag", "Ag", "Ag", "Ag", "Ag", "Ag", "Ag", "Ag", "Ag", "Ag", "Ag", "Ag", "Ag", "Ag", "Ag", "Ag", "Ag", "Ag", "Ag", "Ag", "Ag", "Ag", "Ag", "Ag", "Ag", "Ag", "Ag", "Ag", "Ag", "Ag", "Ag", "Ag", "Ag", "Ag", "Ag", "Ag", "Ag", "Ag", "Ag", "Ag", "Ag", "Ag", "Ag", "Ag", "Ag", "Ag", "Ag", "Ag", "Ag", "Ag", "Ag", "Ag", "Ag", "Ag", "Ag"], "positions_angstrom": [[10.272, -9.264, 5.537], [10.272, -14.348, 5.537], [0.223, -8.08, 6.309], [0.223, -2.996, 6.309], [5.986, -10.02, 6.143], [5.986, -4.936, 6.143], [4.438, -8.983, 5.5], [4.438, -3.899, 5.5], [7.579, -8.811, 6.306], [7.579, -3.727, 6.306], [7.705, -6.22, 6.546], [7.705, -11.305, 6.546], [1.831, -9.231, 6.485], [1.831, -4.147, 6.485], [1.883, -6.706, 6.622], [1.883, -1.622, 6.622], [5.22, -6.67, 6.89], [5.22, -11.754, 6.89], [3.53, -7.872, 6.917], [3.53, -2.788, 6.917], [9.207, -10.059, 7.046], [9.207, -4.975, 7.046], [10.495, -6.694, 7.254], [10.495, -11.778, 7.254], [5.668, -9.215, 7.963], [5.668, -4.131, 7.963], [7.072, -7.538, 7.973], [7.072, -12.623, 7.973], [1.585, -10.334, 8.22], [1.585, -5.25, 8.22], [11.138, -9.17, 8.043], [11.138, -14.254, 8.043], [3.166, -8.957, 8.626], [3.166, -3.873, 8.626], [3.269, -6.398, 8.846], [3.269, -11.482, 8.846], [8.581, -8.883, 8.72], [8.581, -13.968, 8.72], [8.648, -6.36, 9.026], [8.648, -11.444, 9.026], [0.803, -6.888, 9.332], [0.803, -1.804, 9.332], [10.329, -7.62, 9.271], [10.329, -12.704, 9.271], [4.773, -10.162, 9.559], [4.773, -5.077, 9.559], [5.906, -6.916, 9.575], [5.906, -12.0, 9.575], [1.327, -9.423, 10.318], [1.326, -4.329, 10.322], [2.5, -7.676, 10.344], [2.504, -2.588, 10.344], [8.416, -10.113, 10.597], [8.42, -5.031, 10.596], [6.516, -9.41, 10.591], [6.516, -4.326, 10.589], [10.058, -8.872, 10.906], [10.067, -13.959, 10.9], [10.152, -6.322, 11.192], [10.149, -11.402, 11.183], [4.038, -8.955, 11.09], [4.04, -3.869, 11.088], [4.128, -6.424, 11.285], [4.135, -11.506, 11.285], [7.621, -6.609, 11.877], [7.614, -11.694, 11.88], [5.767, -7.728, 11.654], [5.768, -2.645, 11.65], [0.26, -10.116, 11.937], [0.256, -5.026, 11.936], [1.585, -6.716, 11.947], [1.624, -1.62, 11.968], [8.249, -9.233, 12.696], [8.256, -4.144, 12.676], [9.51, -7.514, 12.831], [9.515, -12.603, 12.805], [3.827, -10.351, 12.936], [3.838, -5.269, 12.936], [2.081, -9.246, 13.02], [2.094, -4.154, 13.038], [5.445, -9.175, 13.285], [5.455, -4.087, 13.283], [5.512, -6.611, 13.394], [5.492, -11.698, 13.402], [11.025, -8.769, 13.327], [11.013, -13.862, 13.328], [11.123, -6.299, 13.65], [11.117, -11.37, 13.648], [2.956, -6.509, 14.305], [2.928, -1.348, 14.407], [1.296, -7.543, 13.828], [1.302, -2.452, 13.839], [7.076, -10.535, 13.684], [7.085, -5.435, 13.672], [8.452, -6.753, 14.412], [8.483, -11.844, 14.393], [4.75, -18.597, 16.324], [6.256, -10.644, 16.571], [5.444, -14.689, 16.398], [7.742, -12.956, 16.298], [10.39, -21.19, 16.207], [7.113, -16.813, 16.507], [9.594, -14.981, 16.368], [11.957, -13.222, 16.618], [8.643, -19.058, 16.37], [11.133, -17.22, 16.462], [13.655, -15.283, 16.334], [12.759, -19.386, 16.479], [3.84, -12.5, 16.357], [3.02, -16.461, 16.512], [2.661, -8.289, 18.469], [4.197, -10.495, 18.464], [3.432, -14.456, 18.464], [5.834, -12.683, 18.466], [8.344, -10.848, 18.434], [5.059, -16.651, 18.475], [7.532, -14.8, 18.442], [9.88, -13.029, 18.442], [6.696, -18.818, 18.509], [9.14, -17.008, 18.493], [11.559, -15.226, 18.497], [10.681, -19.251, 18.414], [13.223, -17.355, 18.441], [12.37, -21.37, 18.508], [4.646, -18.652, 20.554], [6.276, -10.662, 20.554], [5.461, -14.657, 20.554], [7.907, -12.841, 20.554], [10.352, -21.194, 20.554], [7.092, -16.836, 20.554], [9.537, -15.02, 20.554], [11.983, -13.204, 20.554], [8.722, -19.015, 20.554], [11.168, -17.199, 20.554], [13.613, -15.383, 20.554], [12.798, -19.378, 20.554], [3.831, -12.478, 20.554], [3.016, -16.473, 20.554], [2.608, -8.301, 22.592], [4.238, -10.48, 22.592], [3.423, -14.475, 22.592], [5.869, -12.659, 22.592], [8.314, -10.844, 22.592], [5.054, -16.654, 22.592], [7.499, -14.838, 22.592], [9.945, -13.023, 22.592], [6.684, -18.833, 22.592], [9.13, -17.017, 22.592], [11.575, -15.202, 22.592], [10.76, -19.196, 22.592], [13.206, -17.381, 22.592], [12.39, -21.375, 22.592]]}, "structure_relaxed_by_DFT": {"cell_angstrom": [[0.0, -10.169, 0.0], [11.413, -5.084, 0.0], [0.0, 0.0, 28.092]], "elements": ["O", "O", "Zr", "Zr", "Zr", "Zr", "O", "O", "O", "O", "O", "O", "O", "O", "O", "O", "O", "O", "Zr", "Zr", "Zr", "Zr", "O", "O", "O", "O", "Zr", "Zr", "Zr", "Zr", "O", "O", "O", "O", "O", "O", "O", "O", "O", "O", "O", "O", "Zr", "Zr", "Zr", "Zr", "O", "O", "O", "O", "Zr", "Zr", "Zr", "Zr", "O", "O", "O", "O", "O", "O", "O", "O", "O", "O", "O", "O", "Zr", "Zr", "Zr", "Zr", "O", "O", "O", "O", "Zr", "Zr", "Zr", "Zr", "O", "O", "O", "O", "O", "O", "O", "O", "O", "O", "O", "O", "Zr", "Zr", "Zr", "Zr", "O", "O", "Ag", "Ag", "Ag", "Ag", "Ag", "Ag", "Ag", "Ag", "Ag", "Ag", "Ag", "Ag", "Ag", "Ag", "Ag", "Ag", "Ag", "Ag", "Ag", "Ag", "Ag", "Ag", "Ag", "Ag", "Ag", "Ag", "Ag", "Ag", "Ag", "Ag", "Ag", "Ag", "Ag", "Ag", "Ag", "Ag", "Ag", "Ag", "Ag", "Ag", "Ag", "Ag", "Ag", "Ag", "Ag", "Ag", "Ag", "Ag", "Ag", "Ag", "Ag", "Ag", "Ag", "Ag", "Ag", "Ag"], "positions_angstrom": [[10.272, -9.264, 5.537], [10.272, -14.348, 5.537], [0.223, -8.08, 6.309], [0.223, -2.996, 6.309], [5.986, -10.02, 6.143], [5.986, -4.936, 6.143], [4.438, -8.983, 5.5], [4.438, -3.899, 5.5], [7.579, -8.811, 6.306], [7.579, -3.727, 6.306], [7.705, -6.22, 6.546], [7.705, -11.305, 6.546], [1.831, -9.231, 6.485], [1.831, -4.147, 6.485], [1.883, -6.706, 6.622], [1.883, -1.622, 6.622], [5.22, -6.67, 6.89], [5.22, -11.754, 6.89], [3.53, -7.872, 6.917], [3.53, -2.788, 6.917], [9.207, -10.059, 7.046], [9.207, -4.975, 7.046], [10.495, -6.694, 7.254], [10.495, -11.778, 7.254], [5.668, -9.215, 7.963], [5.668, -4.131, 7.963], [7.072, -7.538, 7.973], [7.072, -12.623, 7.973], [1.585, -10.334, 8.22], [1.585, -5.25, 8.22], [11.138, -9.17, 8.043], [11.138, -14.254, 8.043], [3.166, -8.957, 8.626], [3.166, -3.873, 8.626], [3.269, -6.398, 8.846], [3.269, -11.482, 8.846], [8.581, -8.883, 8.72], [8.581, -13.968, 8.72], [8.648, -6.36, 9.026], [8.648, -11.444, 9.026], [0.803, -6.888, 9.332], [0.803, -1.804, 9.332], [10.329, -7.62, 9.271], [10.329, -12.704, 9.271], [4.773, -10.162, 9.559], [4.773, -5.077, 9.559], [5.906, -6.916, 9.575], [5.906, -12.0, 9.575], [1.324, -9.428, 10.293], [1.324, -4.334, 10.298], [2.497, -7.68, 10.354], [2.503, -2.593, 10.353], [8.419, -10.111, 10.611], [8.421, -5.029, 10.609], [6.516, -9.41, 10.57], [6.514, -4.328, 10.57], [10.065, -8.868, 10.896], [10.07, -13.955, 10.892], [10.159, -6.315, 11.175], [10.156, -11.397, 11.168], [4.041, -8.951, 11.076], [4.042, -3.863, 11.074], [4.135, -6.42, 11.276], [4.148, -11.501, 11.281], [7.624, -6.607, 11.859], [7.616, -11.688, 11.859], [5.773, -7.732, 11.661], [5.778, -2.645, 11.664], [0.267, -10.113, 11.942], [0.259, -5.02, 11.941], [1.586, -6.713, 11.928], [1.634, -1.617, 11.952], [8.238, -9.219, 12.67], [8.235, -4.131, 12.649], [9.509, -7.507, 12.821], [9.514, -12.604, 12.795], [3.832, -10.359, 12.939], [3.833, -5.273, 12.929], [2.081, -9.237, 12.989], [2.087, -4.147, 13.002], [5.451, -9.174, 13.261], [5.457, -4.085, 13.261], [5.517, -6.61, 13.391], [5.505, -11.695, 13.409], [11.016, -8.77, 13.331], [11.008, -13.864, 13.327], [11.139, -6.29, 13.624], [11.126, -11.363, 13.631], [2.946, -6.504, 14.265], [2.914, -1.339, 14.382], [1.293, -7.546, 13.822], [1.299, -2.456, 13.832], [7.087, -10.527, 13.692], [7.082, -5.433, 13.678], [8.482, -6.722, 14.384], [8.495, -11.837, 14.362], [4.702, -18.63, 16.32], [6.257, -10.653, 16.531], [5.49, -14.686, 16.367], [7.785, -12.938, 16.292], [10.464, -21.146, 16.148], [7.075, -16.875, 16.46], [9.547, -15.031, 16.331], [11.923, -13.248, 16.572], [8.64, -19.101, 16.367], [11.131, -17.238, 16.444], [13.643, -15.307, 16.334], [12.801, -19.36, 16.459], [3.867, -12.506, 16.321], [3.042, -16.444, 16.472], [2.641, -8.306, 18.403], [4.198, -10.504, 18.411], [3.448, -14.456, 18.406], [5.842, -12.684, 18.415], [8.346, -10.866, 18.39], [5.048, -16.663, 18.424], [7.527, -14.826, 18.388], [9.876, -13.047, 18.387], [6.685, -18.834, 18.459], [9.122, -17.036, 18.432], [11.536, -15.249, 18.435], [10.686, -19.263, 18.376], [13.234, -17.358, 18.396], [12.37, -21.381, 18.431], [4.637, -18.663, 20.458], [6.267, -10.673, 20.458], [5.452, -14.668, 20.458], [7.898, -12.852, 20.458], [10.343, -21.205, 20.458], [7.082, -16.847, 20.458], [9.528, -15.031, 20.458], [11.974, -13.215, 20.458], [8.713, -19.026, 20.458], [11.158, -17.21, 20.458], [13.604, -15.394, 20.458], [12.789, -19.389, 20.458], [3.822, -12.489, 20.458], [3.006, -16.484, 20.458], [2.599, -8.312, 22.496], [4.229, -10.491, 22.496], [3.414, -14.486, 22.496], [5.86, -12.67, 22.496], [8.305, -10.854, 22.496], [5.044, -16.665, 22.496], [7.49, -14.849, 22.496], [9.936, -13.034, 22.496], [6.675, -18.844, 22.496], [9.12, -17.028, 22.496], [11.566, -15.212, 22.496], [10.751, -19.207, 22.496], [13.196, -17.392, 22.496], [12.381, -21.386, 22.496]]}, "run_times": ["search of a film's placings with PET-MAD (152 atoms): 244 s on 16 vCPUs (AMD EPYC).", "r²SCAN+rVV10 relaxation of a slab, 5 runs (56 to 152 atoms): 60 to 430 s each on 16 vCPUs (AMD EPYC).", "r²SCAN+rVV10 levels of a slab (152 atoms): 97 s on 16 vCPUs (AMD EPYC)."]}